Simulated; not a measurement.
{"formula": "Na5P3O10·6H2O", "space_group": "P-1", "property": "refractive index and optical absorption", "method": {"name": "r²SCAN+rVV10 by independent particles, moved to HSE06's gap, without excitons, local fields, phonons or spin–orbit coupling", "program": "dft", "known_error": "In our tests on 54 crystals with direct gaps over 1.2 eV, it missed the refractive index measured below the gap by 3% on average, while Abbe numbers were about a quarter too high, and absorption near the edge was often only half the measured."}, "notes": ["Local fields would lower the index and the absorption most for light polarised perpendicular to its layers. In our tests on four layered semiconductors, that index less the one within the layers was 0.2 to 0.6 too high, so a large birefringence may be half the real one, and a small one many times too small or of the wrong sign.", "The onsets share the error of HSE06's gap. In our tests on 19 crystals other than halides to which it gave over 6 eV, HSE06 missed the measured gap, mostly an edge of absorption, by 0.65 eV on average, and was usually too narrow.", "The remaining notes are on the crystal's structure and ground state.", "The gap in r²SCAN+rVV10 is typically 20 to 30% too narrow, by our tests."], "structure": {"cell": {"a": 7.454, "b": 9.651, "c": 10.207, "alpha": 90.9, "beta": 94.19, "gamma": 92.61}, "sites": [["Na", "2i", 0.0519, 0.0885, 0.3636], ["Na", "2i", 0.0892, 0.4345, 0.3794], ["Na", "2i", 0.2301, 0.7403, 0.8424], ["Na", "2i", 0.4152, 0.4405, 0.6404], ["Na", "2i", 0.4261, 0.0484, 0.6479], ["H", "2i", 0.0624, 0.4896, 0.8836], ["H", "2i", 0.0904, 0.9889, 0.9036], ["H", "2i", 0.0856, 0.1023, 0.0867], ["H", "2i", 0.0952, 0.4176, 0.0895], ["H", "2i", 0.1694, 0.7454, 0.1231], ["H", "2i", 0.3389, 0.2695, 0.2491], ["H", "2i", 0.3764, 0.7353, 0.1251], ["H", "2i", 0.3916, 0.9941, 0.8993], ["H", "2i", 0.3874, 0.2217, 0.3899], ["H", "2i", 0.3847, 0.5073, 0.8914], ["H", "2i", 0.4397, 0.0923, 0.0996], ["H", "2i", 0.4313, 0.4147, 0.0975], ["P", "2i", 0.047, 0.232, 0.6466], ["P", "2i", 0.2601, 0.2463, 0.891], ["P", "2i", 0.2832, 0.7371, 0.5058], ["O", "2i", 0.0161, 0.9142, 0.859], ["O", "2i", 0.0087, 0.4369, 0.1543], ["O", "2i", 0.0653, 0.2277, 0.8045], ["O", "2i", 0.1054, 0.3733, 0.6033], ["O", "2i", 0.1321, 0.1083, 0.5907], ["O", "2i", 0.1581, 0.7443, 0.6158], ["O", "2i", 0.1663, 0.7939, 0.3728], ["O", "2i", 0.2495, 0.382, 0.9681], ["O", "2i", 0.26, 0.12, 0.9793], ["O", "2i", 0.2655, 0.7274, 0.0678], ["O", "2i", 0.2851, 0.2522, 0.3306], ["O", "2i", 0.3324, 0.592, 0.4693], ["O", "2i", 0.4021, 0.2487, 0.7931], ["O", "2i", 0.443, 0.8414, 0.52], ["O", "2i", 0.4521, 0.9285, 0.8453], ["O", "2i", 0.4601, 0.572, 0.8429]], "relaxed_in": "r²SCAN+rVV10", "starting_structure": "a calculated one from the Materials Project"}, "values": {"refractive_index_at_long_wavelengths": 1.48, "electronic_permittivity": 2.18, "refractive_index_at_589_nm": 1.49, "refractive_index_at_589_nm_by_polarisation": {"nearly perpendicular to the ac plane": 1.48, "nearly perpendicular to the ab plane": 1.48, "at 8° from a": 1.49}, "birefringence_at_long_wavelengths": 0.014, "birefringence_at_589_nm": 0.014, "abbe_number": 82, "onset_of_direct_absorption_at_1_per_μm_eV": 7.4, "onset_above_band_gap_eV": 0.96, "onset_of_direct_absorption_at_10_per_μm_eV": 8.63, "direct_absorption_at_589_nm_per_μm": 0, "efficiency_of_an_ideal_solar_cell_0.5_μm_thick_by_direct_absorption_percent": 0.0}, "measured": ["Measured: refractive index 1.482 (at 589 nm, greatest principal value).", "Measured: refractive index 1.449 (at 589 nm, least principal value)."], "ground_state": {"method": "r²SCAN+rVV10", "program": "dft", "energy_above_hull_meV_per_atom": 13, "magnetic_order": "none"}, "notes_on_the_results": {"notes": ["Every transition is moved up by 1.28 eV, which makes the least direct gap 6.45 eV, as in HSE06. That is also its band gap.", "The transition across r²SCAN+rVV10's least direct gap, at Γ, is forbidden or nearly so: its Kane energy 2|p|²/m is under 0.01 eV. The first transition at that point whose mean Kane energy is 1 eV or more lies 1.74 eV higher.", "Direct absorption that is under 1 per μm, but can still matter in a thick piece, begins at the least direct gap of 6.45 eV.", "Some polarisation reaches 1 per μm at 7.12 eV, and at 7.81 eV all of them do, a spread of 0.69 eV. The first polarisation lies nearly perpendicular to the ac plane and the last at 16° from a, 87° apart.", "Up to 13 eV, the mean ε₂, smoothed by 0.1 eV, has a peak of 2.2 at 11.9 eV."]}, "run_times": {"this_property": ["HSE06 single point with band energies (72 atoms, 8 k-points, bands at 5 k-points): 42 s on 32 vCPUs (AMD EPYC).", "r²SCAN+rVV10 single point with independent-particle optics (72 atoms, 24 k-points, 12-point k-mesh for the optics, 344 bands, k·p interpolation between the k-points): 73 s on 16 vCPUs (AMD EPYC).", "r²SCAN+rVV10 single point with independent-particle optics (72 atoms, 24 k-points, 1 k-point for the optics, 118 empty bands): 45 s on 16 vCPUs (AMD EPYC).", "Together these used 54 vCPU-minutes."]}}